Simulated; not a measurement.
{"formula": "CdIn4As4S", "space_group": "R3m", "property": "lattice thermal conductivity", "of": {"temperature_K": 600}, "method": {"name": "the phonons' Boltzmann equation with three-phonon, four-phonon and isotope scattering, and wave-like tunnelling between branches, on forces from r²SCAN+rVV10", "program": "The DFT code, phono3py 4.13 and FourPhonon 1.3, with our own scripts for the force constants", "known_error": "In our test of r²SCAN near 300 K on 44 crystals that are bonded in three dimensions, it lay typically 13% above single crystals' measured values and 50% above polycrystals', and one in ten was off by a factor of 2."}, "notes": ["The crystal is taken as perfectly ordered, and any mixing of its elements on one kind of site, as in a solid solution, would usually lower the conductivity, and greatly if their masses differ widely.", "The conductivity is a mean over directions, for the perfect lattice as it is at 0 K, whether or not that survives to this temperature.", "The force constants were fitted to the forces in 142 randomly displaced supercells, without the long-range forces of Born charges, for which the crystal's gap in r²SCAN+rVV10 is too narrow.", "The strongest bonds set the cubic forces' share, which says little of a loosely held atom.", "The carriers' medians are weighted by the heat that each mode carries, and that of the free path needn't be the product of the other two. These medians follow whichever modes still carry the heat, so more scattering can raise them.", "Branches are counted from the lowest at each wavevector.", "The phonons' mesh has 867 wavevectors, and a listed mode's share of the heat is that of all its equivalent wavevectors together. The modes nearest Γ also stand for the longer waves that the mesh misses, so their shares, and those of the lowest frequencies, depend on the mesh. The four-phonon rates are sampled at random, so the lifetime and share of a mode that is scattered mostly that way can be far off.", "Tunnelling between branches is in the conductivity, and is left out of the shares of the heat and of the medians.", "The grains' walls are taken to scatter every phonon. The values by axis within one grain have the bulk crystal's tunnelling.", "An element's sites are numbered in the order in which the structure lists them.", "Wavevectors q are in the reciprocal axes of the conventional cell."], "caution": "The crystal's structure or ground state is in some doubt; see the notes after the results.", "structure": {"cell": {"a": 4.275, "c": 52.262}, "sites": [["Cd", "3a", 0, 0, 0], ["In", "3a", 0, 0, 0.1996], ["In", "3a", 0, 0, 0.3983], ["In", "3a", 0, 0, 0.6003], ["In", "3a", 0, 0, 0.7988], ["As", "3a", 0, 0, 0.1489], ["As", "3a", 0, 0, 0.5496], ["As", "3a", 0, 0, 0.7481], ["As", "3a", 0, 0, 0.9504], ["S", "3a", 0, 0, 0.3504]], "relaxed_in": "r²SCAN+rVV10", "starting_structure": "a calculated one from the Materials Project"}, "values": {"conductivity_W_per_m_K": 5.6, "conductivity_by_axis_W_per_m_K": {"a": 6.0, "b": 6.0, "c": 5.0}, "isotopically_pure_conductivity_W_per_m_K": 5.6, "conductivity_in_100_nm_grains_W_per_m_K": 3.0, "conductivity_by_axis_within_one_100_nm_grain_W_per_m_K": {"a": 3.3, "b": 3.3, "c": 2.3}, "frequency_below_which_heat_is_carried_in_100_nm_grains_cm-1": {"50%": 46, "90%": 103}, "percent_of_heat_by_the_lowest_three_branches_in_100_nm_grains": 40, "lattice_thermal_diffusivity_mm2_per_s": 3.8, "isochoric_heat_capacity_MJ_per_m3_K": 1.48, "heat_carriers": {"median_free_path_nm": 92, "median_speed_km_per_s": 2.0, "median_lifetime_ps": 41, "percent_of_heat_capacity_that_carries_half_the_heat": 0.95}, "frequency_below_which_heat_is_carried_cm-1": {"50%": 33, "90%": 77}, "percent_of_heat_by_frequency_cm-1": {"0 to 20": 16, "20 to 40": 44, "40 to 60": 22, "60 to 80": 9, "80 to 100": 3, "100 to 120": 2, "over 120": 4}, "percent_of_heat_by_branch": {"1": 19, "2": 23, "3": 14, "4": 5, "5": 10, "6": 2, "7 to 30": 27}, "modes_that_carry_the_most_heat": [{"branch": 3, "at": "q = (1/17, 0, 0)", "equivalent_wavevectors": 6, "frequency_cm-1": 23, "speed_km_per_s": 4.3, "lifetime_ps": 130, "percent_of_heat": 7.5}, {"branch": 2, "at": "q = (1/17, 0, 0)", "equivalent_wavevectors": 6, "frequency_cm-1": 12, "speed_km_per_s": 2.3, "lifetime_ps": 290, "percent_of_heat": 4.5}, {"branch": 5, "at": "q = (0, 0, 1)", "equivalent_wavevectors": 2, "frequency_cm-1": 28, "speed_km_per_s": 4.3, "lifetime_ps": 130, "percent_of_heat": 3.7}, {"branch": 1, "at": "q = (1/17, 0, 0)", "equivalent_wavevectors": 6, "frequency_cm-1": 10, "speed_km_per_s": 2.0, "lifetime_ps": 240, "percent_of_heat": 3.0}, {"branch": 2, "at": "q = (0, 1/17, 1)", "equivalent_wavevectors": 6, "frequency_cm-1": 20, "speed_km_per_s": 2.3, "lifetime_ps": 130, "percent_of_heat": 2.3}, {"branch": 1, "at": "q = (1/17, 0, 1)", "equivalent_wavevectors": 6, "frequency_cm-1": 19, "speed_km_per_s": 2.3, "lifetime_ps": 130, "percent_of_heat": 2.2}, {"branch": 5, "at": "q = (0, 1/17, 1)", "equivalent_wavevectors": 6, "frequency_cm-1": 35, "speed_km_per_s": 3.9, "lifetime_ps": 41, "percent_of_heat": 2.0}, {"branch": 1, "at": "q = (1/17, 1/17, 1)", "equivalent_wavevectors": 12, "frequency_cm-1": 23, "speed_km_per_s": 2.3, "lifetime_ps": 73, "percent_of_heat": 1.9}], "heat_capacity_weighted_anharmonic_linewidth_percent_of_frequency": 2.7, "that_linewidth_without_four_phonon_scattering_percent": 1.5, "cubic_forces_at_classical_thermal_displacements_percent_of_harmonic": 28, "four_phonon_percent_of_heat_carrying_phonons_scattering": 41, "tunnelling_percent_of_conductivity": 3}, "ground_state": {"method": "r²SCAN+rVV10", "program": "dft", "energy_above_hull_meV_per_atom": 13, "magnetic_order": "none"}, "notes_on_the_results": {"notes": ["The conductivity would be 85% higher without four-phonon scattering, and 1% lower in the relaxation-time approximation. The rise without four-phonon scattering is more than those collisions' share suggests, partly since it rests on modes with little other scattering, which are sampled coarsely.", "Our own correction for the longest sound waves, which phono3py's mesh samples poorly, gives 13% of the conductivity.", "Tunnelling isn't calculated again for the mean values without four-phonon scattering, with one isotope of each element and in grains, but is held at 0.15 W/(m K).", "By the fitted force constants, the lowest optical mode at Γ is 29 cm⁻¹, moving the atoms mostly perpendicular to c, with 59% of its kinetic energy on In (23% on In3 and 22% on In2) and 35% on As (13% on As3 and 13% on As4); and the lowest mode of the waves that double the cell, at q = (0, 0, 3/2), is 17 cm⁻¹, moving the atoms mostly perpendicular to c, with 60% of its kinetic energy on In (21% on In4 and 19% on In1) and 38% on As (14% on As1 and 12% on As2). Under 40 cm⁻¹ the fit can be off by tens of cm⁻¹, and can hide a weak instability.", "A separate calculation of its harmonic spectrum, by frozen waves, found no imaginary mode at its own wavevectors.", "The remaining notes are on the crystal's structure and ground state.", "In r²SCAN+rVV10, a gap as narrow as this crystal's is often half the real one, or less."]}, "run_times": {"this_property": ["Drawing of randomly displaced supercells: 1 s on 4 vCPUs (Intel Xeon).", "r²SCAN+rVV10 single point, 146 runs: from 21 s (30 atoms, 36 k-points) to 3.0 min (50 atoms, 24 k-points) on 16 vCPUs, summing to 1.8 h.", "phono3py and FourPhonon, phonon Boltzmann transport with three-phonon scattering and randomly sampled four-phonon processes, after a fit of force constants to given forces (10 atoms, 867 three-phonon q-points): 2.8 min on 16 vCPUs (Intel Xeon).", "Together these used 29 vCPU-hours."]}}